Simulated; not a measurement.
{"formula": "HfNiCuAl", "space_group": "P6_3mc", "property": "electric field gradients and quadrupole couplings", "method": {"name": "r²SCAN", "program": "our DFT code", "known_error": "In our tests on 74 crystals, 83 quadrupole couplings of various elements lay typically 10% from the measured ones, and within 25% four times in five, though small ones can be far off."}, "notes": ["The gradients are for atoms at rest. Vzz is the tensor's principal value of largest size. A coupling is the size of eQVzz/h, for the isotope's tabulated quadrupole moment Q (Stone, IAEA, INDC(NDS)-0833, 2021).", "Spin–orbit coupling is left out, which can move the gradients at and beside Hf. In our tests it moved some heavy elements' by next to nothing, and Bi's in Bi₂Se₃ by over half.", "The gradient at Ni is less sure than the known error says. In our repeats of gradients over 0.3 × 10²¹ V/m² that passed our other checks, our DFT code's and VASP's sizes differed by over a quarter at 17 of 48 sites of Ni and 12 of 44 of Ir, against 4% of all others."], "caution": "Some of these results are doubtful; see the notes after them.", "structure": {"cell": {"a": 4.124, "c": 7.917}, "sites": [["Hf", "2b", "1/3", "2/3", 0], ["Ni", "2b", "1/3", "2/3", 0.3354], ["Cu", "2b", "1/3", "2/3", 0.6656], ["Al", "2a", 0, 0, 0.2645]], "relaxed_in": "r²SCAN", "starting_structure": "a calculated one from the Open Quantum Materials Database"}, "values": {"sites": {"Hf": {"Vzz_1e21_V_per_m2": -15.7, "asymmetry": 0.0, "isotope": "177Hf", "quadrupole_coupling_size_MHz": 1282, "highest_NQR_line_MHz": 275}, "Ni": {"Vzz_1e21_V_per_m2": 0.25, "asymmetry": 0.0, "isotope": "61Ni", "quadrupole_coupling_size_MHz": 0.993, "highest_NQR_line_MHz": 0.497}, "Cu": {"Vzz_1e21_V_per_m2": -0.91, "asymmetry": 0.0, "Vzz_axis": "along c (along its bonds to Hf and Ni)", "isotope": "63Cu", "quadrupole_coupling_size_MHz": 4.83, "highest_NQR_line_MHz": 2.41}, "Al": {"Vzz_1e21_V_per_m2": 4.17, "asymmetry": 0.0, "isotope": "27Al", "quadrupole_coupling_size_MHz": 14.8, "highest_NQR_line_MHz": 4.43}}}, "ground_state": {"method": "r²SCAN", "program": "our DFT code", "energy_above_hull_meV_per_atom": 10, "magnetic_order": "none"}, "notes_on_the_results": {"notes": ["By Löwdin's projections, Cu's d orbitals hold 9.64 electrons, and dxy + dx²−y² − (dxz + dyz)/2 − dz² is +0.01, with z along the axis of Vzz. These counts move charge from anions to cations, so they compare only between sites with like neighbours, and to about 0.03 electron. A positive imbalance makes Vzz more positive, but uneven p orbitals, which aren't counted, often outweigh it.", "At Hf, Ni and Al, a coarser mesh of k-points may change the gradient by up to a quarter, or by 0.04 × 10²¹ V/m² where it is small."]}, "run_times": {"this_property": ["Our DFT code, r²SCAN single point with electric field gradients (8 atoms, 4,400 k-points): 18 s on 16 vCPUs (AMD EPYC).", "Our DFT code, r²SCAN single point with electric field gradients (8 atoms, 2,048 k-points): 2.4 min on 4 vCPUs (Intel Xeon).", "Our DFT code, r²SCAN single point (8 atoms, 1,008 k-points): 71 s on 4 vCPUs (Intel Xeon).", "Together these used 19 vCPU-minutes."]}}